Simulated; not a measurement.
{"formula": "Sr2Cu2In", "space_group": "Cmmm", "property": "relaxed structure and formation energy", "method": {"name": "r²SCAN", "program": "dft", "known_error": "On alloys and other crystals with few anions or none in our tests, it missed measured formation enthalpies by 0.05 eV per atom and volumes by 1.5% on average. Its competing phases and elements may have used any of our builds. Put on one zero, their energies agreed within 0.13 meV per atom in nine of ten, but about one magnetic run in fifty ended in another state."}, "notes": ["A learned potential took the relaxation's first steps, and DFT finished it. No distortion of lower symmetry was looked for, except any that an order of spins or orbitals brings, so the crystal may be unstable against one.", "The hull is built from a list of measured and predicted phases of these elements, in the same method. Most of those were relaxed by a learned potential and then loosely by DFT, which in a few left the potential's cell as it was.", "In our tests the cohesive energies of 22 transition metals missed by 0.4 eV per atom on average, and a compound carries its elements' errors in proportion.", "The states at the Fermi level are averaged over about 0.1 eV.", "The formation energy is relative to fcc Sr (ferromagnetic in r²SCAN, unlike the real metal; the moments lower that metal by about 8 meV per Sr atom), fcc Cu and tetragonal In."], "values": {"formation_energy_eV_per_atom": -0.204, "energy_above_hull_meV_per_atom": 66, "cohesive_energy_eV_per_atom": 2.96, "band_gap_eV": 0.0, "states_at_fermi_level_per_eV_per_atom": 0.62, "unenhanced_sommerfeld_coefficient_mJ_per_K2_per_mol_of_atoms": 1.47, "density_g_per_cm3": 5.31, "volume_Å3_per_atom": 26.07, "magnetic_order": "none", "dimensions_of_bonding": 3, "is_polar": false, "nearest_neighbours_Å": {"Cu–Cu": 2.48, "Cu–In": 3.02, "Sr–Cu": 3.17}, "neighbours": {"Sr": "6 Cu (4 at 3.17 and 2 at 3.23 Å), 4 In at 3.54 Å and 1 Sr at 3.83 Å", "Cu": "2 Cu at 2.48 Å (114° apart), 1 In at 3.02 Å and 6 Sr (4 at 3.17 and 2 at 3.23 Å)", "In": "2 Cu at 3.02 Å (180° apart) and 8 Sr at 3.54 Å"}, "lowest_mixture_of_other_formulas": [{"formula": "SrCu3", "space_group": "R-3m", "share_of_atoms": 0.533, "formation_energy_eV_per_atom": -0.062, "structure_is_from": "OQMD"}, {"formula": "Sr3In2", "space_group": "C2/c", "share_of_atoms": 0.333, "formation_energy_eV_per_atom": -0.484, "structure_is_by_analogy": true}, {"formula": "SrIn", "space_group": "Fdd2", "share_of_atoms": 0.133, "formation_energy_eV_per_atom": -0.564, "structure_is_from": "the Materials Project"}], "energy_above_that_mixture_meV_per_atom": 66}, "structure": {"cell": {"a": 4.174, "b": 14.755, "c": 4.233}, "sites": [["Sr", "4i", 0, 0.1299, 0], ["Cu", "4j", 0, 0.2955, 0.5], ["In", "2c", 0.5, 0, 0.5]], "relaxed_in": "r²SCAN", "before_relaxation": {"source": "a calculated one from the Alexandria database", "space_group": "Cmmm", "cell": {"a": 4.243, "b": 15.034, "c": 4.175}, "sites": [["Sr", "4i", 0, 0.1306, 0], ["Cu", "4j", 0, 0.2961, 0.5], ["In", "2c", 0.5, 0, 0.5]]}}, "notes_on_the_results": {"notes": ["Another structure of this formula, one from Alexandria in space group Immm, lies 13 meV per atom below the crystal. That structure has a formation energy of −0.217 eV per atom and 25.4 Å³ per atom, and is listed with 5 atoms in its primitive cell. On its own mesh of k-points, that structure's gap is zero in r²SCAN.", "No lower state came from starting with parallel spins."]}, "run_times": {"relaxation_and_ground_state": ["The learned potential PET-MAD, first guess at the structure, which DFT may not use (5 atoms): 19 s on 4 vCPUs (Intel Xeon).", "r²SCAN single point, 5 runs (5 atoms): from 7 s (280 k-points, light settings) to 16 s (672 k-points) on 4 vCPUs (AMD EPYC), summing to 60 s.", "r²SCAN relaxation (5 atoms, 288 k-points, 5 steps): 18 s on 4 vCPUs (AMD EPYC).", "r²SCAN relaxation (5 atoms, 672 k-points, 5 steps): 11 s on 16 vCPUs (AMD EPYC).", "r²SCAN single point with band energies (5 atoms, 336 k-points, bands at 302 k-points): 19 s on 4 vCPUs (AMD EPYC).", "Together these used 11 vCPU-minutes."]}}